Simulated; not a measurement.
{"property": "XPS core-level shifts at a defect", "host": "monoclinic ZrO₂", "formula": "ZrO2", "space_group": "P2_1/c", "defect": "Al on a site of Zr next to Ga on a site of Zr", "symbol": "Al_Zr–Ga_Zr(0)", "charge": 0, "series": ["Core-level shifts of Ga in monoclinic ZrO₂", "Core-level shifts of Al in monoclinic ZrO₂", "Core-level shifts of the host's atoms around a guest on a site of Zr next to Ga on a site of Zr in monoclinic ZrO₂"], "method": "Every value is calculated by DFT, and not measured, in the plane-wave PAW program VASP 6.6.1. The cell has 144 sites, on a lattice from r²SCAN in our DFT code, with one mean-value k-point, a cutoff of 410 eV, a finer grid for the density than usual and the PAW files Al_GW, Ga_d_GW, O and Zr_sv. The start is the lowest state of this charge in an earlier search of many sites, shapes and spins, in r²SCAN and HSE06. Its relaxation is in the meta-GGA r²SCAN, as a closed shell. That state's bonds, charges and core levels are used to choose at most three atoms, within 5.5 Å of the defect. On that structure, r²SCAN, the screened hybrid HSE06 and the GGA PBEsol give each one's binding energy as the difference of two total energies (ΔSCF), without and with a whole core hole. Its electron leaves the cell, the valence electrons relax, and the atoms and the other core electrons are held. The hole has no spin, and there is no spin–orbit coupling. Such an energy holds a constant of the PAW file, so only its shift is given, from a reference in the same supercell. Our own code aligns each cell with the perfect one by its far atoms' core levels, and takes out the potential of a charged defect's images, as Kumagai and Oba's point charges (Phys. Rev. B 89, 195205) in the crystal's calculated static permittivity. Bader charges are from critic2, with the smooth valence density summed in the whole density's basins, so they can differ from all-electron ones. The warm-ups start from neutral atoms' density, which in a charged cell draws a harmless warning from VASP's mixer (BRMIX).", "definitions": "A positive shift is to a higher binding energy. It's that between two peaks of one sample, with one Fermi level, in the limit of few defects. A defect that moves the Fermi level also moves all the peaks together, which isn't counted. A charged defect's own potential is counted, with no screening by free carriers or by a nearby defect of the other sign. The initial-state part is from the Kohn–Sham core level in the ground state, and the screening part is the rest, which is negative where the electrons screen the hole better than at the reference. The final state is the one that an SCF with a closed shell reached, and there are no satellites, widths or intensities. Few atoms lie beside a dilute defect, so a shift doesn't show that its peak could be seen. A small v is a vacancy.", "lab_check": "This method missed its lab check, whose mark was a mean miss of 25%. On 36 shifts of a host's atom with one or two known bonds changed, r²SCAN's mean miss was 0.63 eV, or 56% of the measured shifts' mean size (59% in HSE06 and 52% in PBEsol). Of the 34 that were measured at 0.3 eV or more, it gave 33 the right sign and 1 almost no shift, but it gave the smaller shift of Si–H in silicon the wrong sign. All are lines of O, C, Si, Ge or As, so no metal's line was checked, and none was measured at a lone defect in a bulk crystal. They are of the same bond at a surface, at an interface or in a film, where its strain, screening and charge differ. Our shift was too large in 13 of the 14 where our defect was charged (mostly O–H), and too small in 15 of the 22 where it was neutral. On 6 shifts between two forms of a guest, mostly in heavily doped or implanted samples, r²SCAN's mean miss was 2.55 eV (89%), with every sign right. Most of that miss is from two shifts in SiO₂ between forms of opposite charge, which it made about 2.5 times too large.", "known_error": "In our tests in r²SCAN, a cell about twice as large moved 35 shifts at 16 charged defects by a mean 0.02 eV (1.5% of their mean size) and at most 0.08, and 12 shifts at 6 neutral ones by a mean 0.04 eV (6%) and at most 0.15, at a deep defect in silicon. A cutoff of 600 eV with harder PAW files for the light elements moved 20 shifts by a mean 0.01 eV (0.7%). Like atoms' core levels in the perfect cells differ by up to 0.04 eV, and mostly by under 0.01, so a shift of under 0.1 eV means little. Searching 61 defects again, with three times the random moves, found a lower state at 7 of their 183 stable charges (4%).", "notes": ["In our tests on a few gas molecules, the frozen core of this PAW file for Al put two Al 2p shifts a mean 0.15 eV (12%) off all-electron ΔSCF's in PySCF."], "lines": [{"line": "Ga 2p", "atom": "Ga1", "which": "the defect's own Ga", "neighbours_in_r²SCAN": "5 O at 1.87 to 2.31 Å", "Bader_charge_in_r²SCAN_e": 1.97, "against": "the line of Ga_Zr(-1) in the same crystal", "shift_eV": {"r²SCAN": 0.36, "HSE06": 0.36, "PBEsol": 0.38}, "agreement_between_methods": "The three methods agree on the sign. They span 0.02 eV, or 5% of their mean size.", "parts_in_r²SCAN_eV": {"initial_state": 0.33, "screening": 0.03}, "alignment_and_images_included_in_r²SCAN_eV": 0.08, "reference_sites_in_r²SCAN": [{"neighbours": "6 O at 1.93 to 2.25 Å", "Bader_charge_e": 1.99}]}, {"line": "Al 2p", "atom": "Al2", "which": "the defect's own Al", "neighbours_in_r²SCAN": "6 O at 1.85 to 2.16 Å", "Bader_charge_in_r²SCAN_e": 2.52, "against": "the line of Al_Zr(-1) in the same crystal", "shift_eV": {"r²SCAN": -0.34, "HSE06": -0.34, "PBEsol": -0.33}, "agreement_between_methods": "The three methods agree on the sign. They span 0.01 eV, or 3% of their mean size.", "parts_in_r²SCAN_eV": {"initial_state": -0.38, "screening": 0.04}, "alignment_and_images_included_in_r²SCAN_eV": 0.09, "reference_sites_in_r²SCAN": [{"neighbours": "6 O at 1.86 to 2.14 Å", "Bader_charge_e": 2.53}]}, {"line": "O 1s", "atom": "O4", "which": "the O whose bonds the defect changes most, or one of several such, which is on or near a site of its own, 1.9 Å from the nearest part of the defect", "neighbours_in_r²SCAN": "1 O at 1.50 Å and 1 Al at 1.86 Å", "Bader_charge_in_r²SCAN_e": -0.79, "against": "the line of O on the same kind of site in the perfect crystal", "shift_eV": {"r²SCAN": 2.08, "HSE06": 2.22, "PBEsol": 1.91}, "shift_from_the_mean_line_of_all_its_sites_eV": {"r²SCAN": 1.86, "HSE06": 1.97, "PBEsol": 1.69}, "agreement_between_methods": "The three methods agree on the sign. They span 0.31 eV, or 15% of their mean size.", "parts_in_r²SCAN_eV": {"initial_state": 1.73, "screening": 0.35}, "alignment_and_images_included_in_r²SCAN_eV": -0.16, "reference_sites_in_r²SCAN": [{"share": 0.5, "neighbours": "4 Zr at 2.15 to 2.27 Å", "Bader_charge_e": -1.36, "shift_from_the_mean_eV": 0.22}, {"is_this_atom's": true, "share": 0.5, "neighbours": "3 Zr at 2.05 to 2.16 Å", "Bader_charge_e": -1.3, "shift_from_the_mean_eV": -0.22}]}], "structure_in_r²SCAN": {"shape": "One Ga lies 0.42 Å from a 7-fold site of Zr, with 5 O at 1.87 to 2.31 Å. One Al lies 0.41 Å from a 7-fold site of Zr, with 6 O at 1.85 to 2.16 Å. Those two atoms are 4.21 Å apart. Of the host's other atoms, these have drawn together: O–O from 2.55 to 1.50 Å. Of the host's other atoms, these have drawn apart: Zr–O from 2.07 to 2.91 Å.", "largest_force_eV_per_Å": 0.03, "triplet_above_the_closed_shell_at_this_structure_and_k_point_eV": 3.16, "nearest_and_most_shifted_atoms": {"columns": "atom, x, y and z (Å from the defect's middle), Bader charge (e), and initial-state shift (eV; Al 2p, Ga 2p, O 1s and Zr 3d) from its own site in the perfect crystal, or for one of the defect's own atoms from its reference", "rows": ["Ga1 -0.318 1.286 1.634 +1.97 +0.33", "Al2 0.318 -1.286 -1.634 +2.52 -0.38", "O3 -1.322 -2.137 -1.677 -1.40 -0.28", "O4 -0.145 0.175 -0.584 -0.79 +1.73", "O5 -1.330 -0.224 2.089 -1.30 +0.01", "O6 -1.755 2.248 0.901 -1.30 +0.32", "O7 1.357 -2.539 -2.590 -1.45 -0.04", "O8 0.524 2.624 2.674 -1.34 +0.20", "O9 -0.422 -0.354 -3.153 -1.38 -0.14", "O10 0.932 0.376 0.443 -0.77 +2.16", "O11 1.037 -2.261 -0.063 -1.43 -0.20", "O12 1.904 0.037 -2.261 -1.41 -0.47", "O13 1.071 0.073 3.023 -1.34 -0.27", "O14 1.079 2.916 -0.017 -1.30 -0.48", "Zr15 -2.145 -1.422 -3.548 +2.67 -0.06", "Zr16 -0.541 -0.972 3.946 +2.66 -0.10", "Zr17 -2.620 1.663 -0.923 +2.65 +0.42", "O18 -4.114 2.742 0.045 -1.34 +0.30"]}, "references": {"Al_Zr(-1)": "One Al lies on a 7-fold site of Zr, with 6 O at 1.86 to 2.14 Å.", "Ga_Zr(-1)": "One Ga lies on a 7-fold site of Zr, with 6 O at 1.93 to 2.25 Å."}, "primitive_cell_Å": ["5.1534 0.0000 -0.0098", "0.0000 5.2249 0.0000", "-0.8617 0.0000 5.2606"], "supercell_matrix": [[-1, -2, -1], [1, -2, 1], [-2, 1, 1]], "nearest_image_Å": 12.5}, "run_times": ["r²SCAN relaxation in VASP, with core levels and a triplet's single point, 3 runs (144 atoms): 907 to 1,175 s each on 16 vCPUs (AMD EPYC).", "r²SCAN relaxation of the perfect cell in VASP, with core levels (144 atoms): 244 s on 16 vCPUs (Intel Xeon).", "r²SCAN single point in VASP, and its Bader charges in critic2, 4 runs (144 atoms): 354 to 491 s each on 16 vCPUs (AMD EPYC, Intel Xeon).", "r²SCAN single points without a core hole and with each, in VASP, from a semilocal warm-up, 4 runs (144 atoms): 377 to 1,015 s each on 16 vCPUs (AMD EPYC, Intel Xeon).", "HSE06 single point without a core hole, in VASP, from a semilocal warm-up, 4 runs (144 atoms): 681 to 1,337 s each on 16 vCPUs (AMD EPYC, Intel Xeon).", "HSE06 single point with a core hole, in VASP, from a semilocal warm-up, 7 runs (144 atoms): 877 to 2,328 s each on 16 vCPUs (AMD EPYC).", "PBEsol single points without a core hole and with each, in VASP, from a semilocal warm-up, 4 runs (144 atoms): 273 to 714 s each on 16 vCPUs (AMD EPYC, Intel Xeon).", "PBEsol single point without a core hole, in VASP, from a semilocal warm-up (144 atoms): 203 s on 16 vCPUs (AMD EPYC)."]}